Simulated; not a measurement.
{"formula": "CsInCl2", "space_group": "C2/m", "property": "refractive index and optical absorption", "method": {"name": "r²SCAN+rVV10 by independent particles, moved to HSE06's gap, without excitons, local fields, phonons or spin–orbit coupling", "program": "dft", "known_error": "In our tests on 54 crystals with direct gaps over 1.2 eV, it missed the refractive index measured below the gap by 3% on average, while Abbe numbers were about a quarter too high, and absorption near the edge was often only half the measured."}, "notes": ["The onsets share the error of HSE06's gap. In our tests on 31 oxides and halides of Zn, Cd, Ga, In, Ge, Sn or Sb, HSE06's gap was nearly always narrower than the measured one, by 0.55 eV on average.", "Coordinates of k are in the reciprocal axes of the conventional cell.", "The remaining notes are on the crystal's structure and ground state.", "The gap of a halide in r²SCAN+rVV10 is typically 25 to 35% too narrow, by our tests."], "structure": {"cell": {"a": 15.071, "b": 6.263, "c": 6.882, "beta": 119.35}, "sites": [["Cs", "4i", 0.1096, 0, 0.3799], ["In", "4i", 0.3725, 0, 0.1551], ["Cl", "4i", 0.1563, 0, 0.9283], ["Cl", "4i", 0.3618, 0, 0.7568]], "relaxed_in": "r²SCAN+rVV10", "starting_structure": "a calculated one from the Alexandria database"}, "values": {"refractive_index_at_long_wavelengths": 1.9, "electronic_permittivity": 3.62, "refractive_index_at_589_nm": 1.99, "refractive_index_at_589_nm_by_polarisation": {"at 6° from a": 1.94, "nearly perpendicular to the ab plane": 2.01, "along b": 2.01}, "birefringence_at_long_wavelengths": 0.044, "birefringence_at_589_nm": 0.064, "abbe_number": 14, "onset_of_direct_absorption_at_1_per_μm_eV": 3.5, "onset_above_band_gap_eV": 0.08, "onset_of_direct_absorption_at_10_per_μm_eV": 3.95, "direct_absorption_at_589_nm_per_μm": 0, "efficiency_of_an_ideal_solar_cell_0.5_μm_thick_by_direct_absorption_percent": 1.2}, "ground_state": {"method": "r²SCAN+rVV10", "program": "dft", "energy_above_hull_meV_per_atom": 86, "magnetic_order": "none"}, "notes_on_the_results": {"notes": ["Every transition is moved up by 0.44 eV, which makes the least direct gap 3.43 eV, as in HSE06. That is also its band gap, to within 0.02 eV.", "The transition across r²SCAN+rVV10's least direct gap, at a point near k = (1, 0.43, −0.5), is weak: its Kane energy 2|p|²/m is 0.32 eV, as a mean over polarisations. The first transition at that point whose mean Kane energy is 1 eV or more lies 0.55 eV higher.", "Some polarisation reaches 1 per μm at 3.45 eV, and at 3.89 eV all of them do, a spread of 0.45 eV. The first polarisation lies at 47° from a and the last at 29° from c, 79° apart.", "Up to 10 eV, the mean ε₂, smoothed by 0.1 eV, has peaks of 4.8 at 4.7 eV, 3.2 at 7.0 eV and 2.5 at 9.5 eV."]}, "run_times": {"this_property": ["HSE06 single point with band energies (8 atoms, 32 k-points, bands at 8 k-points): 19 s on 16 vCPUs (Intel Xeon).", "r²SCAN+rVV10 single point with independent-particle optics (8 atoms, 60 k-points, 85 bands, k·p interpolation between the k-points): 40 s on 4 vCPUs (Intel Xeon).", "r²SCAN+rVV10 single point with independent-particle optics (8 atoms, 60 k-points, 1 k-point for the optics, 20 empty bands): 34 s on 4 vCPUs (Intel Xeon).", "Together these used 10 vCPU-minutes."]}}